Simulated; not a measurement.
{"formula": "BaCN2", "space_group": "R-3m", "property": "dielectric response", "method": {"name": "r²SCAN perturbation theory, at 0 K", "program": "dft", "known_error": "In our tests against measurements, in r²SCAN, electronic permittivities of main-group and closed-shell compounds were typically 4% too high (65 crystals), and static ones under 20 were 4% off (85, mostly measured at room temperature)."}, "notes": ["The indices and the reflectance, at normal incidence, hold well below the gap and above the vibrations, and the polarisability is by Clausius and Mossotti's relation. A single permittivity is a mean over directions, and the single index and the reflectance follow from the mean electronic permittivity. The principal indices are listed lowest first, and the birefringence is their spread.", "Tensors have x along a and y in the plane of a and b, and a Born tensor is that of the atom at its site's listed position, with a row for each direction of the field.", "The listed frequencies are harmonic, at Γ and transverse, with each degenerate set given once. Stability away from Γ wasn't calculated.", "The remaining notes are on the crystal's structure and ground state.", "The gap in r²SCAN is typically 20 to 30% too narrow, by our tests."], "values": {"static_permittivity": 8.81, "electronic_permittivity": 3.1, "ionic_permittivity": 5.72, "refractive_index": 1.76, "principal_refractive_indices": [1.622, 1.622, 2.007], "birefringence": 0.386, "reflectance_below_the_gap": 0.076, "electronic_polarisability_Å3_per_formula_unit": 8.04, "static_permittivity_tensor": [[7.81, 0, 0], [0, 7.81, 0], [0, 0, 10.8]], "electronic_permittivity_tensor": [[2.63, 0, 0], [0, 2.63, 0], [0, 0, 4.03]], "born_charges_e": [{"site": "Ba", "mean": 2.68, "tensor": [[2.7, 0, 0], [0, 2.7, 0], [0, 0, 2.63]]}, {"site": "C", "mean": 1.46, "tensor": [[-0.35, 0, 0], [0, -0.35, 0], [0, 0, 5.07]]}, {"site": "N", "mean": -2.07, "tensor": [[-1.18, 0, 0], [0, -1.18, 0], [0, 0, -3.85]]}], "infrared_active_frequencies_cm-1": [160, 165, 657, 2002], "permittivity_that_each_adds": [2.06, 3.43, 0.03, 0.2], "other_optical_frequencies_cm-1": [205, 1289], "highest_polar_longitudinal_frequency_cm-1": 2149}, "measured": ["Measured on BaCN2 (tetragonal, I4/mcm): highest zone-centre phonon 1960 cm⁻¹ (powder, FT-IR)."], "structure": {"cell": {"a": 4.304, "c": 15.31}, "sites": [["Ba", "3a", 0, 0, 0], ["C", "3b", 0, 0, 0.5], ["N", "6c", 0, 0, 0.4195]], "relaxed_in": "r²SCAN", "starting_structure": "a calculated one from the Materials Project"}, "ground_state": {"method": "r²SCAN", "program": "dft", "energy_above_hull_meV_per_atom": 10, "magnetic_order": "none"}, "notes_on_the_results": {"notes": ["Of the 5.72 that the ions add to the mean permittivity, 3.43 comes from the vibration at 165 cm⁻¹ (kinetic energy 53% N, 25% C and 23% Ba) and 2.06 from that at 160 cm⁻¹ (56% N, 23% Ba and 22% C). The polar vibrations' mean frequency, weighted by what each adds and taken over inverse squares, is 166 cm⁻¹.", "The lowest optical vibration's kinetic energy is 56% N, 23% Ba and 22% C, and the highest one's 72% C and 28% N.", "The structure's symmetry forbids piezoelectricity.", "The remaining notes are on the crystal's structure and ground state.", "The crystal lies 10 meV per atom above another structure of this formula, one from our own calculations in space group I4/mcm."]}, "run_times": {"this_property": ["r²SCAN DFPT Γ-point phonons, permittivity and Born charges with their ground state (4 atoms, 128 k-points, further k-points of its own for the field's response): 18 s on 4 vCPUs (Intel Xeon)."]}}